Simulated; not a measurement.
{"formula": "Te2O3F3", "space_group": "R-3", "property": "electric field gradients and quadrupole couplings", "method": {"name": "r²SCAN+rVV10", "program": "dft", "known_error": "In our tests on 74 crystals, 83 quadrupole couplings of various elements lay typically 10% from the measured ones, and within 25% four times in five, though small ones can be far off."}, "notes": ["The gradients are for atoms at rest. Vzz is the tensor's principal value of largest size. A coupling is the size of eQVzz/h, for the isotope's tabulated quadrupole moment Q (Stone, IAEA, INDC(NDS)-0833, 2021). A site's number counts its element's sites in the structure's order.", "Spin–orbit coupling is left out, which can move the gradients at and beside Te. In our tests it moved some heavy elements' by next to nothing, and Bi's in Bi₂Se₃ by over half.", "The remaining notes are on the crystal's structure and ground state.", "The gap in r²SCAN+rVV10 is typically 20 to 30% too narrow, by our tests."], "caution": "The crystal's structure or ground state is in some doubt; see the notes after the results.", "values": {"sites": {"Te1": {"Vzz_1e21_V_per_m2": 2.33, "asymmetry": 0.0}, "Te2": {"Vzz_1e21_V_per_m2": -48.9, "asymmetry": 0.15}, "O1": {"Vzz_1e21_V_per_m2": 16.5, "asymmetry": 0.45, "Vzz_axis": "at 19° to its shortest bond (to Te)", "isotope": "17O", "quadrupole_coupling_size_MHz": 10.2, "highest_NQR_line_MHz": 2.96}, "O2": {"Vzz_1e21_V_per_m2": 12.2, "asymmetry": 0.4, "Vzz_axis": "at 15° to its shortest bond (to Te)", "isotope": "17O", "quadrupole_coupling_size_MHz": 7.55, "highest_NQR_line_MHz": 2.2}, "F1": {"Vzz_1e21_V_per_m2": 19.0, "asymmetry": 0.09}, "F2": {"Vzz_1e21_V_per_m2": 11.6, "asymmetry": 0.08}}}, "structure": {"cell": {"a": 10.44, "c": 15.174}, "sites": [["Te", "6c", 0, 0, 0.1663], ["Te", "18f", 0.0379, 0.5019, 0.2455], ["O", "18f", 0.0347, 0.1698, 0.1], ["O", "18f", 0.0535, 0.2554, 0.4633], ["F", "18f", 0.0192, 0.1474, 0.7564], ["F", "18f", 0.0455, 0.3233, 0.9339]], "relaxed_in": "r²SCAN+rVV10", "starting_structure": "a calculated one from the Alexandria database"}, "ground_state": {"method": "r²SCAN+rVV10", "program": "dft", "energy_above_hull_meV_per_atom": 75, "magnetic_order": "none"}, "notes_on_the_results": {"notes": ["By Löwdin's projections, O1's p orbital along the axis of Vzz holds 1.40 electrons, and the two across it 1.82 each on average; O2's p orbital along the axis of Vzz holds 1.45 electrons, and the two across it 1.79 each on average. These counts move charge from anions to cations, so they compare only between sites with like neighbours, and to about 0.03 electron. In our tests such counts followed large changes of a gradient, but not always those of about 10%.", "The remaining notes are on the crystal's structure and ground state.", "The crystal's relaxation moved far from the starting structure."]}, "run_times": {"this_property": ["r²SCAN+rVV10 single point with electric field gradients (32 atoms, 100 k-points): 18 s on 16 vCPUs (AMD EPYC).", "r²SCAN+rVV10 single point (32 atoms, 100 k-points): 22 s on 16 vCPUs (AMD EPYC).", "Together these used 11 vCPU-minutes."]}}